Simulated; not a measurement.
{"formula": "PbUO2(SeO3)2", "space_group": "Pmc2_1", "property": "point defect", "of": {"defect": "Nb on U's site"}, "method": {"name": "r²SCAN supercell at one k-point, searched from several starting structures in PBEsol, relaxed in VASP, given its energies by single points in our DFT code, corrected for its size, and set against HSE06's band edges", "program": "VASP 6.6.1 for the supercells' structures, with our DFT code for their energies, our DFT code for the band edges and the permittivity, and pydefect 0.10.1 for the correction", "known_error": "Twenty-four acceptors' levels were 0.26 eV from measured ones on average, and mostly too deep, and localised holes were up to 0.8 eV too deep; formation energies were 0.5 eV off for Schottky and Frenkel pairs, nearly all in halides, and a like calculation of neutral oxygen vacancies was 0.8 eV off. All those tests but the oxygen vacancies' had VASP's energies for the supercells, and not our DFT code's. The cells weren't relaxed again in our DFT code, which would usually change the energies only slightly. A capture's relaxation and emission peak are more sensitive to that."}, "notes": ["Charges from +3 to −1 were calculated, in a supercell of 96 atoms whose images lie 11.8 Å apart. There, at one mean-value k-point, away from Γ, VASP relaxed 17 defect structures with PBEsol, and then, with r²SCAN, the best at each charge that the defect held. A relaxation stops, often at its first step in the second functional, once it is predicted to gain under 4 meV more in the first or 8 meV in the second, and that gain is counted. One that runs out of steps may have up to 50 meV left. The size correction (after Kumagai and Oba) uses a static permittivity of 8.1 to 18.6 by axis.", "O₂ is taken as no richer than at 1000 K and 1 bar, and all else is at 0 K.", "Only the nearest neighbours are listed, so longer bonds may be left out. In such a compound of Pb, HSE06's gap may be too wide as well as too narrow, and the levels' depths err with it. The edges' error also passes into the formation energies of charged states, and of those with a shallow or localised carrier.", "The remaining notes are on the crystal's structure and ground state.", "Where empty 5f levels set the gap, that in r²SCAN can be far narrower than a hybrid functional's, and we haven't tested it against measurement.", "With spin–orbit coupling a gap in r²SCAN is usually too narrow, so it needn't be nearer the real one than the gap without."], "caution": "Some of these results are doubtful; see the notes after them.", "structure": {"cell": {"a": 11.955, "b": 5.922, "c": 11.464}, "sites": [["Pb", "2a", 0, 0.0082, 0], ["Pb", "2b", 0.5, 0.4377, 0.2003], ["U", "4c", 0.2481, 0.5039, 0.4454], ["Se", "2a", 0, 0.3531, 0.2516], ["Se", "2b", 0.5, 0.1043, 0.9326], ["Se", "4c", 0.2677, 0.1391, 0.669], ["O", "2a", 0, 0.0893, 0.1995], ["O", "2b", 0.5, 0.1993, 0.7948], ["O", "4c", 0.1073, 0.3318, 0.3503], ["O", "4c", 0.1529, 0.3249, 0.0313], ["O", "4c", 0.1652, 0.1975, 0.5692], ["O", "4c", 0.2197, 0.2508, 0.7951], ["O", "4c", 0.3463, 0.3406, 0.3589], ["O", "4c", 0.3518, 0.3509, 0.6135], ["O", "4c", 0.3902, 0.245, 0.9969]], "relaxed_in": "r²SCAN", "starting_structure": "a measured one from the Crystallography Open Database"}, "values": {"host_band_gap_eV": 3.55, "stable_charges": null, "transition_levels": [{"charges": "+2/0", "above_valence_band_eV": null, "below_conduction_band_eV": null}, {"charges": "0/-1", "above_valence_band_eV": 1.27, "below_conduction_band_eV": 2.28, "kind": "hole localised at the defect"}], "formation_energy_with_fermi_level_at_valence_band_top_eV": {"+2": null, "+1": null, "0": 2.48, "-1": 3.74}, "formation_energy_with_fermi_level_in_mid_gap_eV": 1.97, "growth_for_these_energies": {"favours_the_defect": "most", "chemical_potentials_from_elements_at_0_K_eV": {"Nb": -7.66, "U": -10.21}, "in_equilibrium_with": ["O₂ gas at 1000 K and 1 bar", "solid Pb₂Nb₂O₃(SeO₃)₄ from the Materials Project"]}, "unpaired_electrons": {"+2": null, "0": 1, "-1": 0}, "capture_of_a_carrier": {"charge_before": 0, "captures": "electron", "zero_phonon_line_eV": 2.28, "relaxation_energy_eV": 1.15, "mean_phonon_energy_meV": 54, "huang_rhys_factor": null, "classical_barrier_to_nonradiative_capture_eV": 0.28, "emission_peak_if_radiative_eV": 1.13, "emission_width_at_300_K_eV": 0.67}}, "ground_state": {"method": "r²SCAN", "program": "our DFT code", "energy_above_hull_meV_per_atom": 0, "magnetic_order": "none"}, "notes_on_the_results": {"notes": ["Those differ slightly, which adds to the error of any difference between the runs, and can by itself fail a check.", "Aligned by the mean electrostatic potential, HSE06's valence-band top lies 0.44 eV below r²SCAN's, and its conduction-band bottom 0.94 eV above r²SCAN's, whose gap is 2.16 eV with the supercell's settings. These values leave out spin–orbit coupling, which narrows the ground state's gap by 0.19 eV. Unless it is said below, a deep level stays put while those edges move, so its depth changes by that edge's shift.", "The formation energies and levels are from single points in our DFT code with r²SCAN, at the same k-point, on the structures that VASP relaxed: the perfect cell's and the defect's at charges of +3, +2, +1, 0 and −1, and also as the trapped hole distorts it. The elements' energies are our DFT code's too, as the chemical potentials are. The structures, the spins, the orbitals that decide which states count and the relaxation that follows a capture are VASP's. So are r²SCAN's own gap and band edges above, and the energy by which the perfect crystal traps a carrier, which therefore compares only roughly with the energies here.", "The level (+2/0) isn't settled, since if the localised hole comes out too deep, it comes out too near the valence band. At the level (0/−1) the hole is localised on a pair of O that were 2.81 Å apart. Its energy is taken from the orbital that it empties, in the distorted cell with that orbital filled, since r²SCAN would spread it out, and moves with the valence-band top from r²SCAN to HSE06.", "At a charge of −1, it has 7 O at 1.88 to 2.27 Å, where U had 5 O at 1.81 to 2.33 Å. At a charge of +2, with one unpaired electron and 88% of the atoms' spin on two O, it has 4 O at 1.77 to 2.16 Å, where U had 4 O at 1.81 to 2.28 Å (of which 1 O is now 2.30 Å away), and lies 0.3 Å off the site, and 2 O atoms have moved 0.8 to 1.1 Å off their sites, and two O have formed a bond of 1.36 Å. At a charge of 0 the defect has the localised hole. It is shared by two O, which close from 2.81 to 2.34 Å and hold 51% and 27% of its orbital.", "At a charge of +1 it or the atoms near it can rearrange, but the best such structure that was found didn't come out stable: it has 3 O at 1.78 to 2.10 Å, where U had 2 O at 1.82 Å, and one O atom has moved 1.2 Å off its site, and two O have formed a bond of 1.48 Å.", "At a charge of 0 the defect can capture an electron from the conduction-band bottom, which frees 2.28 eV. The atoms then move, by 5.5 amu^½ Å in mass-weighted distance, and give 1.15 eV to phonons, so the emission peaks at 1.13 eV. Of that relaxation, 0.29 eV is the correction for the cell's size, mostly for the ions' polarisation beyond it. The motion and its forces are only those within the cell. By the forces that set off that motion, the phonons' mean energy is 54 meV, and so the Huang–Rhys factor is 21. That makes the band 0.59 eV wide at half its height in the cold, and 0.67 eV at 300 K. The two states' parabolas cross 0.28 eV up, which is the classical barrier to capture without light. Any error in HSE06's gap passes into these energies. Stiff modes rule the phonons' mean energy, and far softer ones the atoms' motion, so that Huang–Rhys factor can't be trusted. This isn't the light of a transition within Nb's own d or f shells, which wasn't calculated. The electron is taken from its band's edge, though by this method it first traps itself in this crystal, by 0.74 eV, which would lower the zero-phonon line by as much. In our tests in GaN, this method's emission peaks were 0.15 to 0.9 eV too low.", "At a charge of +3 at least one starting structure didn't settle, or rearranged the whole cell, and is left out. Where Nb has a partly filled d or f shell, its levels are less sure, since r²SCAN misplaces such a shell. Much of the conduction-band bottom lies on U, whose 5f levels r²SCAN misplaces, so the defect's levels are less sure than usual.", "A state at a charge of +3 isn't counted, since this method can't put a further, loosely held hole on the same footing as the trapped first one.", "By this method a hole also traps itself in the perfect crystal, by 0.52 eV, so no more than the rest of its depth binds it to the defect.", "With two or more holes, this defect may have a lower structure than the search found, since two O atoms can then bond, and not every pair was tried. So the values that this is likeliest to change aren't given, and the others are for the structures that were found.", "The remaining notes are on the crystal's structure and ground state.", "The ground state's band edges weren't searched for again with spin–orbit coupling, so its gap with that may be too wide."]}, "run_times": {"this_property": ["Our DFT code, r²SCAN single point (48 atoms, 12 k-points): 48 s on 4 vCPUs (AMD EPYC).", "Our DFT code, HSE06 single point (48 atoms, 8 k-points): 4.3 min on 32 vCPUs (AMD EPYC).", "Our DFT code, r²SCAN single point with band energies (48 atoms, 45 k-points, bands at 4 k-points): 28 s on 16 vCPUs (AMD EPYC).", "Our DFT code, r²SCAN DFPT Γ-point phonons, permittivity and Born charges with their ground state (48 atoms, 24 k-points, 96-point k-mesh for the field's response in a reduced basis): 5.6 h on 16 vCPUs (AMD EPYC).", "pydefect, finite-size charge corrections, 29 runs: 2 to 6 s each on 4 vCPUs, summing to 81 s.", "Our DFT code, r²SCAN single point, 7 runs (96 atoms, 1 k-point): from 6.0 min to 13 min (spin-polarised) on 4 vCPUs (Intel Xeon), summing to 63 min.", "Our DFT code, r²SCAN single point with band energies (48 atoms, 45 k-points, bands at 12 k-points): 11 min on 4 vCPUs (Intel Xeon).", "Its runs, timed or not, include those on the perfect crystal, and any on an element, but not those behind its hull of competing phases."]}}